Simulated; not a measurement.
{"formula": "BaMgPt2In", "space_group": "I-4m2", "property": "plasma frequency and Fermi velocity", "method": {"name": "r²SCAN", "program": "The DFT code and BoltzTraP2 26.3.1", "known_error": "In our tests on 28 metals, its plasma frequencies missed the measured ones by 13% in the median and were mostly too high, most of all in the magnets Fe and FeSn, at 1.7 and 2.6 times the measured."}, "notes": ["BoltzTraP2 interpolated the bands from 161 irreducible k-points. The sums over the Fermi surface are at 300 K, without spin–orbit coupling. The plasma frequency is Drude's, unscreened. All electrons are taken to have one mean free path λ, which isn't calculated. Correlations that make electrons heavier are left out."], "structure": {"cell": {"a": 4.429, "c": 11.947}, "sites": [["Ba", "2a", 0, 0, 0], ["Mg", "2c", 0, 0.5, 0.25], ["Pt", "4e", 0, 0, 0.3861], ["In", "2d", 0, 0.5, 0.75]], "relaxed_in": "r²SCAN", "starting_structure": "a calculated one from the Open Quantum Materials Database"}, "values": {"plasma_frequency_eV": 4.69, "rms_fermi_velocity_1e5_m_per_s": 6.58, "resistivity_times_mean_free_path_1e-16_ohm_m2": 15.4, "lowest_plasma_frequency_eV": 4.61, "highest_plasma_frequency_eV": 4.74, "resistivity_times_mean_free_path_along_best_axis_1e-16_ohm_m2": 14.4, "resistivity_times_mean_free_path_along_worst_axis_1e-16_ohm_m2": 18.2}, "ground_state": {"method": "r²SCAN", "program": "dft", "energy_above_hull_meV_per_atom": 27, "magnetic_order": "none"}, "notes_on_the_results": {"notes": ["The plasma frequency is 4.74 eV in the ab plane and 4.61 along c, with a root mean square of 4.69. On their own k-mesh, these sums have 0.46 states per eV and atom at the Fermi level.", "The resistivity times λ is 14.4 × 10⁻¹⁶ Ω m² in the ab plane and 18.2 along c, with a harmonic mean of 15.4."]}, "run_times": {"this_property": ["r²SCAN single point with band energies, 3 runs (5 atoms, 400 k-points): from 23 s (bands at 87 k-points) to 32 s (bands at 320 k-points) on 4 vCPUs (AMD EPYC), summing to 83 s.", "BoltzTraP2, band interpolation and Boltzmann transport, 2 runs (5 atoms, 4 bands): 10 s (87 irreducible k-points) and 10 s (161 irreducible k-points) on 4 vCPUs (AMD EPYC).", "Together these used 6.9 vCPU-minutes."]}}